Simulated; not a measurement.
{"film": "amorphous In–Ga–Zn oxide (In:Ga:Zn = 1:1:2)", "defect": "one H in an oxygen vacancy", "method": "Plane-wave PAW DFT in VASP 6.6.1, with the potentials In_d, Ga_d_GW, Zn, O and H, at 450 eV, in a periodic amorphous cell of about 72 metal atoms, made self-consistent at the one k-point (¼, ¼, ¼). Each run begins with a rough one in PBEsol, which in a charged cell gives a BRMIX warning, as it starts from neutral atoms. Every run is a single point at a structure that r²SCAN relaxed in our DFT code, in a cell that a learned potential had quenched. A defect's structure is a minimum from a search about one site. It needn't be the lowest there, nor its charge the stable one. The cell has one defect for about 100 O, and a uniform background cancels any charge. Its O are matched to the perfect film's by the least movement, which also names any vacant site, and a distance from the defect is from the nearest of that site and its H. r²SCAN and LAK are meta-GGAs, and HSE06 is a screened hybrid. A hyperfine coupling, as ESR or ENDOR sees it, is between the cell's one unpaired electron and a nucleus, with the atoms at rest, scalar relativity and no spin–orbit coupling. It has an isotropic (Fermi contact) part and a dipolar one, and its principal values include both. The core's polarisation is included for O, and left out for the metals. The nuclear g-factors are 5.586 for ¹H, −0.758 for ¹⁷O, 1.231 for ¹¹⁵In, 1.344 for ⁶⁹Ga and 0.350 for ⁶⁷Zn, from PySCF's table. An atom's spin is that within its own sphere, so the atoms' spins add up to less than one, and H's small sphere holds only about 37% of a neutral H atom's. The spread is the share of the atoms over which the spin lies, by the participation ratio of their spins' sizes. The pattern's standard deviation is that in field of all the ESR lines together, resolved splittings included, from the couplings of all the cell's In, Ga and H, taken as those isotopes, over all directions, at a g of 2 and in a much greater field. It isn't one line's width, and where one nucleus gives most of it, ESR may see separate lines. In, Ga and Zn count as bonded to O within 2.65, 2.35 and 2.5 Å, and to H within 2.45, 2.2 and 2.25, and H to O within 1.3.", "film's_making": "The film is modelled by 8 cubic, periodic and stoichiometric cells of 162 atoms, with no surface and no hydrogen of their own. A learned potential cooled each from a melt, at 30 K/ps from 1,900 to 700 K, at no pressure. Most compositions were cooled more slowly, but those like this one then tend to crystallise. r²SCAN relaxed the cells to zero pressure, though a cube keeps a shear stress of about 1 GPa, and aged them: it put a vacancy (neutral, and +2) or a proton at each O, or a hydride beside each metal atom, relaxed, undid that and relaxed again, and kept any form that was over 0.04 eV lower with no O–O or metal–metal bond. A wider search can still find lower ones. A sputtered or ALD film isn't made so, and its structure may differ.", "known_errors": "Such a form is almost never the stable one, and many sites have none. Of about 2,100, 99% lay over the mean of the two neighbouring charges in HSE06, and a neutral H atom by 1.7 to 3.2 eV. In eight small radicals in r²SCAN, each element's largest principal values were on average within 3% of those of PySCF with all electrons. In another, whose spin lies in a p orbital of O, r²SCAN's isotropic part there was 50% too large, and HSE06's 4%. At a Zn with spin in its d shell, the core's term that is left out can exceed the isotropic coupling. In six defects' cells in r²SCAN, four k-points moved the largest isotropic coupling by at most 3%, though in three the gap closed, so a larger cell, which wasn't tried, might not hold the electron so. LAK's and HSE06's values are at r²SCAN's structure, and would differ at their own. No second code has repeated a film.", "lab_check": "Against the largest principal values at ten nuclei, of interstitial Zn in ZnSe, H in CaF₂, muonium in MgO and the radicals ZnH, GaO and InO, HSE06's median miss was 5%, with eight within 30%, which passes our bars of 15% and three quarters. r²SCAN's was 5%, and LAK's 6%. But the only Ga and In among them, in GaO and InO, were 46 and 68% too small in HSE06, 30 and 44% in r²SCAN, and 10 and 12% in LAK. We found no measured coupling of a vacancy, or in a film.", "series": "Hyperfine couplings: single H atoms in oxygen vacancies in amorphous In–Ga–Zn oxide (In:Ga:Zn = 1:1:2)", "cell": {"name": "cell 4, site 85", "atoms_with_no_defect": "In18 Ga18 Zn36 O90", "side_Å": 12.73, "film's_density_g/cm³": 5.67}, "charge": "0", "hydrogen_is": "H on metal", "metals_about_the_vacant_site_in_the_perfect_film": "GaZn2", "atoms_within_4_Å_of_the_defect_or_described_below,_by_their_numbers_in_this_cell,_xyz_in_Å": "the vacant site: 0.33 0.39 0.21; H 161: 0.00 0.00 0.00; Ga 20: -0.25 -0.72 1.48; Zn 39: -0.03 -0.57 -1.60; O 154: -0.21 0.74 2.56; Zn 67: 2.87 1.08 0.54; O 86: 1.06 -1.96 1.72; O 136: -2.04 -1.19 1.57; Zn 68: -1.39 2.09 1.70; O 121: 1.79 -0.96 -2.05; O 146: -1.68 -1.53 -1.84; Zn 70: -2.26 -2.19 -0.07; O 74: 0.00 0.79 -3.06; O 109: 2.37 2.55 1.63; O 132: 2.87 2.19 -1.08; O 141: 3.67 -0.54 0.25; O 96: -0.87 3.70 0.44; Zn 54: 0.94 3.90 1.14; O 113: -1.02 -3.76 0.42; Zn 48: -3.35 2.56 -0.14; In 2: -1.38 5.04 -1.44; In 7: -4.36 3.49 3.24; O 140: -4.10 0.84 -0.19", "about_this_form": ["In r²SCAN this form's highest filled level lies over the conduction edge or within 0.3 eV of it, so in a larger cell the band may take its electrons."], "electrons": "one more than O²⁻, OH⁻, H⁻ and H₂ need", "spin's_spread": {"r²SCAN": 0.065, "LAK": 0.057, "HSE06": 0.05}, "atom_with_the_most_spin_in_its_sphere": {"r²SCAN": "Zn 68", "LAK": "Zn 68", "HSE06": "Zn 68"}, "nuclei,_which_are_any_H_and_the_atoms_with_the_most_spin_or_contact_density": [{"nucleus": "¹H of atom 161", "neighbours_(and_how_many_O_each_metal_has)": "Ga at 1.66 Å (3 O), Zn at 1.70 Å (3 O); nearest O at 2.67 and 2.81 Å", "spin_in_s,_p_and_d": {"r²SCAN": "0.004 0.000 0.000", "LAK": "0.004 0.000 0.000", "HSE06": "0.003 0.000 0.000"}, "isotropic_coupling_MHz": {"r²SCAN": 16.5, "LAK": 17.3, "HSE06": 12.8}, "principal_values_MHz": {"r²SCAN": [15.0, 15.3, 19.4], "LAK": [15.7, 16.0, 20.2], "HSE06": [11.1, 11.3, 16.2]}}, {"nucleus": "⁶⁷Zn of atom 68", "neighbours": "O at 1.95, 1.98 and 2.11 Å; nearest metal Zn at 2.73 Å", "from_the_defect_Å": 2.84, "in_the_perfect_film": "O at 1.91, 1.95, 2.00 and 2.09 Å; nearest metal Zn at 2.95 Å", "moved_from_there_Å": 1.96, "spin_in_s,_p_and_d": {"r²SCAN": "0.091 0.050 -0.001", "LAK": "0.100 0.057 -0.004", "HSE06": "0.100 0.052 0.001"}, "isotropic_coupling_MHz": {"r²SCAN": 424, "LAK": 448, "HSE06": 450}, "principal_values_MHz": {"r²SCAN": [415, 416, 441], "LAK": [438, 439, 468], "HSE06": [441, 442, 469]}}, {"nucleus": "⁶⁷Zn of atom 48", "neighbours": "O at 1.87, 1.96 and 1.99 Å; nearest metal Zn at 2.73 Å", "from_the_defect_Å": 4.22, "in_the_perfect_film": "O at 1.82, 1.86 and 2.04 Å; nearest metal Zn at 2.96 Å", "moved_from_there_Å": 0.38, "spin_in_s,_p_and_d": {"r²SCAN": "0.025 0.028 0.014", "LAK": "0.025 0.031 0.014", "HSE06": "0.030 0.031 0.013"}, "isotropic_coupling_MHz": {"r²SCAN": 114, "LAK": 108, "HSE06": 130}, "principal_values_MHz": {"r²SCAN": [105, 110, 126], "LAK": [99, 103, 122], "HSE06": [121, 125, 144]}}, {"nucleus": "¹⁷O of atom 140", "neighbours_(and_how_many_O_each_metal_has)": "Zn at 1.87 Å (3 O), Zn at 1.97 Å (4 O), In at 2.05 Å (6 O)", "from_the_defect_Å": 4.19, "in_the_perfect_film": "Zn at 1.82 Å (3 O), Zn at 2.01 Å (5 O), In at 2.05 Å (6 O)", "moved_from_there_Å": 0.13, "spin_in_s,_p_and_d": {"r²SCAN": "0.006 0.056 0.000", "LAK": "0.007 0.061 0.000", "HSE06": "0.007 0.054 0.000"}, "isotropic_coupling_MHz": {"r²SCAN": -58.1, "LAK": -61.8, "HSE06": -62.1}, "principal_values_MHz": {"r²SCAN": [-46.9, -47.5, -79.8], "LAK": [-51.0, -51.2, -83.1], "HSE06": [-50.7, -51.4, -84.2]}}, {"nucleus": "¹⁷O of atom 96", "neighbours_(and_how_many_O_each_metal_has)": "Zn at 1.95 Å (4 O), Zn at 2.02 Å (5 O), Zn at 2.11 Å (3 O), In at 2.36 Å (6 O)", "from_the_defect_Å": 3.53, "in_the_perfect_film": "Zn at 1.91 Å (4 O), Zn at 1.92 Å (5 O), In at 2.14 Å (6 O)", "moved_from_there_Å": 0.26, "spin_in_s,_p_and_d": {"r²SCAN": "0.011 0.049 0.000", "LAK": "0.011 0.055 0.000", "HSE06": "0.012 0.049 0.000"}, "isotropic_coupling_MHz": {"r²SCAN": -100, "LAK": -102, "HSE06": -109}, "principal_values_MHz": {"r²SCAN": [-90, -90, -119], "LAK": [-92, -92, -121], "HSE06": [-98, -99, -130]}}, {"nucleus": "¹¹⁵In of atom 2", "neighbours": "O at 2.08, 2.14, 2.23, 2.26, 2.27 and 2.36 Å; nearest metal Zn at 2.99 Å", "from_the_defect_Å": 5.22, "in_the_perfect_film": "O at 2.07, 2.14, 2.17, 2.24, 2.25 and 2.33 Å; nearest metal Zn at 3.05 Å", "moved_from_there_Å": 0.07, "spin_in_s,_p_and_d": {"r²SCAN": "0.004 0.001 0.001", "LAK": "0.003 0.001 0.001", "HSE06": "0.004 0.001 0.001"}, "isotropic_coupling_MHz": {"r²SCAN": 135, "LAK": 93, "HSE06": 119}, "principal_values_MHz": {"r²SCAN": [133, 133, 138], "LAK": [91, 91, 96], "HSE06": [117, 117, 122]}}, {"nucleus": "¹¹⁵In of atom 7", "neighbours": "O at 2.05, 2.05, 2.13, 2.30 and 2.61 Å; nearest metal Zn at 3.15 Å", "from_the_defect_Å": 6.39, "in_the_perfect_film": "O at 2.03, 2.06, 2.06 and 2.15 Å; nearest metal Zn at 3.18 Å", "moved_from_there_Å": 0.67, "spin_in_s,_p_and_d": {"r²SCAN": "0.003 0.000 0.001", "LAK": "0.002 0.000 0.000", "HSE06": "0.003 0.001 0.001"}, "isotropic_coupling_MHz": {"r²SCAN": 102, "LAK": 66, "HSE06": 91}, "principal_values_MHz": {"r²SCAN": [101, 102, 104], "LAK": [65, 65, 68], "HSE06": [90, 90, 94]}}], "ESR_pattern's_standard_deviation_mT": {"whole": {"r²SCAN": 24.1, "LAK": 16.0, "HSE06": 19.4}, "without_the_nucleus_that_adds_most": {"r²SCAN": 19.8, "LAK": 12.9, "HSE06": 15.1}}, "run_times": ["r²SCAN single point with spin, and hyperfine couplings, in VASP (162 atoms): 1,491 s on 16 vCPUs (Intel Xeon).", "LAK single point with spin, and hyperfine couplings, in VASP (162 atoms): 1,790 s on 16 vCPUs (AMD EPYC).", "HSE06 single point with spin, and hyperfine couplings, in VASP (162 atoms): 4,068 s on 32 vCPUs (AMD EPYC)."]}